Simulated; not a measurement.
{"material": "amorphous Si₅₉Ca₁₈P₁₇Al₆ oxide", "nominal_atomic_percent": {"Al": 2.09, "Ca": 6.26, "O": 65.22, "P": 5.91, "Si": 20.52}, "how_its_cells_were_made": "The learned potential PET-MAD-S 1.6 cooled 6 melts of about 101 atoms (starting temperature 3700 to 4400 K) at 82 to 97 K/ps, with its pressure corrected to DFT's, to 45% of their starting temperature, and then to 300 K in a few ps. VASP, in r²SCAN+rVV10 without spin, then relaxed each glass's atoms and volume at 0 K. Springs kept the hot anions from pairing. So fast a quench leaves more disorder than a real glass has, and the composition may really crystallise or unmix.", "cell": "Number 2 of 6. One cell's values scatter about the glass's.", "atoms_in_the_cell": {"Al": 2, "Ca": 6, "O": 66, "P": 6, "Si": 21}, "structure": {"method": "A learned potential's quench, last relaxed in r²SCAN+rVV10 by our DFT code.", "cubic_cell_side_angstrom": 11.264, "positions_angstrom": {"Al": [[6.74, 6.88, 5.63], [1.86, 6.78, 7.91]], "Ca": [[8.51, 10.72, 2.46], [8.64, 0.9, 6.38], [0.41, 10.24, 3.76], [3.91, 0.42, 0.83], [5.94, 10.07, 5.13], [3.08, 7.67, 5.08]], "O": [[1.66, 1.23, 1.3], [5.85, 0.49, 3.55], [7.4, 5.54, 6.54], [2.04, 3.75, 1.93], [3.65, 9.92, 5.36], [2.62, 8.35, 0.74], [10.68, 11.24, 1.95], [5.39, 2.03, 0.91], [3.44, 7.33, 7.29], [3.02, 9.95, 10.27], [3.29, 4.15, 5.57], [0.96, 2.08, 3.66], [9.88, 9.09, 3.58], [0.87, 3.28, 5.98], [7.81, 3.01, 6.22], [0.55, 4.32, 10.79], [3.29, 0.97, 9.86], [7.16, 2.72, 10.59], [1.38, 6.32, 1.73], [5.56, 6.8, 8.81], [2.96, 3.68, 10.09], [2.95, 11.01, 7.74], [8.17, 10.52, 4.79], [4.64, 9.3, 8.58], [6.16, 7.95, 2.52], [3.55, 1.74, 2.98], [9.23, 4.32, 10.75], [5.67, 3.24, 3.5], [10.76, 4.58, 1.82], [0.19, 0.24, 10.64], [10.54, 2.29, 0.61], [5.82, 8.07, 6.57], [6.77, 5.29, 10.58], [7.93, 7.91, 4.98], [1.24, 2.68, 8.94], [10.69, 0.96, 5.47], [7.23, 9.88, 9.28], [7.37, 3.42, 1.68], [11.06, 10.3, 8.35], [0.75, 8.97, 10.53], [5.6, 3.94, 7.01], [1.2, 9.74, 6.13], [3.6, 2.55, 7.71], [2.05, 0.86, 5.59], [3.72, 6.91, 2.68], [4.94, 9.91, 1.22], [1.19, 4.99, 4.0], [1.81, 8.51, 3.28], [5.59, 7.57, 0.03], [7.73, 4.08, 8.46], [7.76, 1.02, 1.04], [1.59, 6.01, 6.26], [4.7, 1.94, 5.43], [5.37, 6.51, 4.56], [0.49, 7.86, 7.82], [1.47, 5.23, 8.71], [7.48, 9.3, 0.67], [5.43, 0.28, 9.2], [9.58, 9.62, 10.47], [9.91, 9.17, 6.28], [7.91, 0.94, 8.68], [7.67, 4.83, 3.75], [5.75, 5.29, 2.17], [6.59, 10.93, 7.06], [7.88, 7.55, 10.01], [2.51, 7.47, 9.64]], "P": [[7.18, 4.11, 6.98], [2.26, 8.62, 10.54], [6.68, 4.22, 2.86], [6.86, 2.16, 0.76], [6.82, 11.2, 8.53], [1.5, 4.07, 9.63]], "Si": [[2.32, 7.56, 2.14], [8.99, 9.1, 4.9], [8.08, 9.11, 10.42], [11.01, 10.13, 9.95], [5.96, 8.75, 1.1], [5.0, 1.76, 3.83], [3.93, 10.72, 9.02], [2.56, 10.71, 6.21], [0.01, 9.2, 7.14], [0.74, 1.8, 5.28], [2.89, 2.29, 9.1], [4.29, 3.16, 6.39], [10.48, 3.87, 0.4], [2.08, 2.25, 2.53], [7.76, 4.13, 10.08], [0.07, 0.9, 0.85], [1.69, 4.61, 5.51], [6.43, 6.8, 10.15], [5.3, 6.65, 2.97], [0.99, 4.92, 2.41], [4.85, 7.9, 7.84]]}}, "density": {"method": "The volume that VASP's r²SCAN+rVV10 gave after the learned potential's quench.", "known_error": "It was 4% from the measured density (root mean square) in 45 oxide glasses and dense films.", "g_per_cm3": 2.47}, "thermal_conductivity": {"method": "Calculated by the harmonic theory of Allen and Feldman, in r²SCAN+rVV10 without spin, by our plane-wave PAW DFT code. That relaxed the cell's atoms again at its volume, to 0.003 eV/Å, and found its force constants by perturbation theory, at 500 eV and Γ. They were interpolated to 4×4×4 wavevectors, with the long-ranged forces of the Born charges. A mode's diffusivity sums its couplings to the others by the heat flux, and we gave that sum's delta function a Gaussian's standard deviation of 1.4 meV, which is four spacings of the lower half of the modes. The modes have Bose–Einstein statistics, and the structure is frozen at every temperature. Anharmonicity, the long free paths of sound waves, any electrons' heat and a film's interfaces are left out.", "known_error": "It usually reads low, and it failed its check on films. For about 55 bulk oxide glasses at room temperature, it gave a median 0.8 of the measured value, and 0.65 to 1.1 for eight in ten. About a quarter of those were measured as diffusivities, which we multiplied by our own heat capacities. For 19 oxide and nitride films the median was 0.8 too, but that range was 0.5 to 1.6, and it predicted the changes between one laboratory's films no better than assuming none. In–Zn and In–Ga–Zn oxides read 0.45 to 0.75, and no oxide of Hf or Zr could be checked. Other temperatures are nearly unchecked, and the cold values can be much lower still, as Si₃N₄'s was at 100 K.", "at_300_k_w_per_m_k": 0.878, "along_x_y_and_z_at_300_k_w_per_m_k": [0.852, 0.862, 0.919], "by_temperature_w_per_m_k": {"100 K": 0.462, "150 K": 0.626, "200 K": 0.738, "250 K": 0.818, "300 K": 0.878, "400 K": 0.96, "500 K": 1.01, "600 K": 1.05}}, "dielectric_response": {"method": "Perturbation theory in r²SCAN+rVV10 by our DFT code, on a shifted 2×2×2 mesh, with the ions' part from the harmonic modes at Γ. One soft mode can dominate that part in a cell.", "known_error": "These weren't themselves checked against measurements. In 356 oxide cells both constants were a median 2% above those of a method in VASP, whose static constant erred by about 25% against measured oxides. That one was 1.6 to 1.8 times too high for five of nine films with much La or Zr, and only 0.4 to 0.6 of the four highest measured constants, those of Nb₂O₅, SrTa₂O₆, LaLuO₃ and a bismuth borate.", "electronic_dielectric_constant": 2.33, "static_dielectric_constant": 5.56, "mean_born_charges_e": {"Al": 2.94, "Ca": 2.35, "O": -1.65, "P": 3.48, "Si": 3.23}}, "run_times": ["r²SCAN+rVV10 relaxation, perturbation theory with a field and Allen–Feldman sums in our DFT code (101 atoms): 544 s on 16 vCPUs (AMD EPYC)."]}